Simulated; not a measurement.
{"formula": "NaCe2N3", "space_group": "Immm", "property": "relaxed structure and formation energy", "method": {"name": "r²SCAN", "program": "dft", "known_error": "On compounds other than oxides and halides in our tests, it missed measured formation enthalpies by 0.06 eV per atom and volumes by 1.6% on average. Its competing phases and elements may have used any of our builds. Put on one zero, their energies agreed within 0.13 meV per atom in nine of ten, but about one magnetic run in fifty ended in another state."}, "notes": ["A learned potential took the relaxation's first steps, and DFT finished it. No distortion of lower symmetry was looked for, except any that an order of spins or orbitals brings, so the crystal may be unstable against one.", "The hull is built from a list of measured and predicted phases of these elements, in the same method. Most of those were relaxed by a learned potential and then loosely by DFT, which in a few left the potential's cell as it was.", "A label such as N1 counts that element's sites, in the structure's order.", "The formation energy is relative to bcc Na, fcc Ce and N₂ molecules.", "Our list of phases has no other structure of this formula, so none was compared.", "The gap in r²SCAN is typically 20 to 30% too narrow, by our tests."], "values": {"formation_energy_eV_per_atom": -1.317, "energy_above_hull_meV_per_atom": 0, "cohesive_energy_eV_per_atom": 5.21, "band_gap_eV": 1.38, "gap_is_direct": false, "least_direct_gap_eV": 1.46, "density_g_per_cm3": 6.12, "volume_Å3_per_atom": 15.6, "magnetic_order": "none", "dimensions_of_bonding": 3, "is_polar": false, "nearest_neighbours_Å": {"Ce–N": 2.32, "Na–N": 2.38}, "neighbours": {"Na": "6 N (2 at 2.38 and 4 at 2.89 Å, the nearest two 180° apart) [NaN₆ octahedron, uneven bonds, angles 77 to 103°]", "Ce": "6 N (2 at 2.32, 2 at 2.43 and 2 at 2.50 Å), 4 Na at 3.45 Å and 7 Ce (1 at 3.49, 4 at 3.58 and 2 at 3.59 Å) [CeN₆ octahedron, angles 82 to 101°]", "N1": "2 Na at 2.38 Å and 4 Ce at 2.50 Å", "N2": "4 Ce (2 at 2.32 and 2 at 2.43 Å) and 2 Na at 2.89 Å"}, "shortest_distances_of_other_pairs_Å": {"Na–Na": 3.59}, "lowest_mixture_of_other_formulas": [{"formula": "NaCe4N5", "space_group": "C2/m", "share_of_atoms": 0.833, "formation_energy_eV_per_atom": -1.472, "structure_is_from": "Alexandria"}, {"formula": "NaN2", "space_group": "P4/mmm", "share_of_atoms": 0.125, "formation_energy_eV_per_atom": -0.142, "structure_is_from": "OQMD"}, {"formula": "Na", "share_of_atoms": 0.042}], "energy_above_that_mixture_meV_per_atom": -73}, "structure": {"cell": {"a": 3.595, "b": 4.758, "c": 10.944}, "sites": [["Na", "2a", 0, 0, 0], ["Ce", "4i", 0, 0, 0.3407], ["N", "2d", 0.5, 0, 0.5], ["N", "4j", 0.5, 0, 0.2064]], "relaxed_in": "r²SCAN", "before_relaxation": {"source": "a calculated one, made by putting other elements into a structure from the Materials Project or the Crystallography Open Database and relaxing it with the learned potential PET-OMat", "space_group": "Immm", "cell": {"a": 3.613, "b": 4.788, "c": 10.966}, "sites": [["Na", "2a", 0, 0, 0], ["Ce", "4i", 0, 0, 0.3405], ["N", "2d", 0.5, 0, 0.5], ["N", "4j", 0.5, 0, 0.207]]}}, "notes_on_the_results": {"notes": ["Through its 6 N, Na shares edges with 2 Na and 10 Ce, and corners with 2 Na (Na–N–Na 180°) and 4 Ce. Through its 6 N, Ce shares edges with 5 Na and 7 Ce, and corners with 2 Na and 4 Ce (Ce–N–Ce 156 to 180°).", "The relaxed crystal is itself among the listed phases, one from our own calculations.", "No moments survive from a start with parallel spins.", "The band gap is indirect, from the zone-boundary point k = (0.5, 0.5, 0) to a point near k = (0.17, 0, 0). The least direct gap lies at the zone-boundary point k = (0.5, 0.5, 0). Here k is in the reciprocal axes of the conventional cell."]}, "run_times": {"relaxation_and_ground_state": ["r²SCAN single point, 2 runs (6 atoms): 8 s (120 k-points, spin-polarised) and 11 s (384 k-points) on 4 vCPUs (Intel Xeon).", "r²SCAN relaxation (6 atoms, 120 k-points, 6 steps): 12 s on 4 vCPUs (Intel Xeon).", "r²SCAN single point with band energies, 2 runs (6 atoms, 120 k-points): 10 s (bands at 117 k-points) and 11 s (bands at 26 k-points) on 4 vCPUs (Intel Xeon).", "Together these used 3.5 vCPU-minutes."]}}